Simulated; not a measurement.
{"formula": "TiAg", "space_group": "P4/nmm", "property": "relaxed structure and ground state", "method": {"name": "r²SCAN", "program": "ABINIT 10.8.3", "in_general": "The crystal is relaxed with density functional theory in ABINIT, a plane-wave PAW code, using r²SCAN, a meta-GGA functional, with spin. DFT starts from a learned potential's guess (PET-MAD or PET-OMat) where that lies near the starting structure, and from the starting structure too where the guess goes far. A few collinear magnetic orders are tried wherever a moment survives, and the relaxation keeps the starting symmetry unless such an order lowers it. All this is at 0 K, for perfectly ordered crystals, without zero-point energy, spin–orbit coupling, a Hubbard U or long-range dispersion forces. ABINIT's PAW files are the JTH set, which was made with PBE."}, "values": {"volume_Å3_per_atom": 17.2, "density_g_per_cm3": 7.52, "formation_energy_eV_per_atom": -0.057, "band_gap_eV": 0.0, "magnetic_order": "none"}, "structure": {"origin_choice": 2, "cell": {"a": 2.901, "c": 8.172}, "sites": [["Ti", "2c", 0.25, 0.25, 0.1158], ["Ag", "2c", 0.25, 0.25, 0.6274]], "relaxed_in": "r²SCAN", "starting_structure": "a calculated one from the Materials Project", "before_relaxation": {"space_group": "P4/nmm", "origin_choice": 2, "cell": {"a": 2.904, "c": 8.133}, "sites": [["Ti", "2c", 0.25, 0.25, 0.1165], ["Ag", "2c", 0.25, 0.25, 0.6267]]}}, "notes_on_the_results": {"notes": ["Relaxed TiAg: space group P4/nmm, 4 atoms in the primitive cell, 17.20 Å³ per atom, 7.52 g/cm³", "Neighbours: Ti has 8 Ti (4 at 2.79 and 4 at 2.90 Å) and 4 Ag at 2.93 Å [cuboctahedron]. Ag has 8 Ag (4 at 2.90 and 4 at 2.92 Å) and 4 Ti at 2.93 Å [cuboctahedron].", "Formation energy: −0.057 eV per atom, from ω-Ti (space group P6/mmm, lower in r²SCAN than its usual form) and fcc Ag (space group Fm-3m).", "Magnetism: no moments. No lower state came from starting with parallel spins.", "Band gap (r²SCAN): none, so it is a metal. The density of states at the Fermi level, averaged over about 0.1 eV, is 0.34 per eV per atom."]}, "run_times": {"this_calculation": ["ABINIT, r²SCAN single point, 3 runs (4 atoms, light settings): from 48 s (324 k-points) to 82 s (324 k-points, spin-polarised) on 16 vCPUs (Intel Xeon), summing to 3.3 min.", "The learned potential PET-OMat, finite-difference Hessian to precondition DFT's relaxation, 2 runs (4 atoms): 7 to 8 s each on 4 vCPUs.", "ABINIT, r²SCAN relaxation, 2 runs (4 atoms, 3 steps): 2.1 min (294 k-points) and 4.7 min (1,568 k-points) on 16 vCPUs (Intel Xeon).", "ABINIT, r²SCAN single point with band energies (4 atoms, 726 k-points, bands at 164 k-points): 1.7 min on 16 vCPUs (Intel Xeon).", "Together these used 3.2 vCPU-hours."]}}